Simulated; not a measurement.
{"formula": "ZnB3O4(OH)3", "space_group": "P2_1/c", "property": "spin–orbit splittings at the band edges", "method": {"name": "r²SCAN with spin–orbit coupling", "program": "dft", "known_error": "In our tests on 11 semiconductors with no atom heavier than tellurium, r²SCAN's split-off energies were typically 5% under the measured ones (in Carrier and Wei, arXiv:cond-mat/0403409), while its gaps are usually too narrow, and its spin splittings have had only one test against measurement (Sakano et al., arXiv:1205.3005)."}, "notes": ["The bands, and so the gap, were made self-consistent with spin–orbit coupling, with no atom moved.", "The crystal has an inversion, which with time reversal keeps every level twofold, so no band's spins are split.", "The remaining notes are on the crystal's structure and ground state.", "The gap in r²SCAN is typically 20 to 30% too narrow, by our tests."], "values": {"r²SCAN_gap_without_the_coupling_eV": 5.55, "r²SCAN_gap_with_the_coupling_eV": 5.55, "valence_top_at": "Γ", "conduction_bottom_at": "Γ", "valence_spin_splitting_meV": 0, "valence_spin_splitting_coefficient_α_eV_Å": 0, "conduction_spin_splitting_meV": 0, "conduction_spin_splitting_coefficient_α_eV_Å": 0}, "structure": {"cell": {"a": 6.839, "b": 9.768, "c": 8.658, "beta": 122.05}, "sites": [["Zn", "4e", 0.222, 0.2145, 0.1532], ["H", "4e", 0.2218, 0.0784, 0.4], ["H", "4e", 0.3007, 0.0274, -0.0259], ["H", "4e", 0.4316, 0.6587, 0.7874], ["B", "4e", 0.107, 0.6632, 0.2123], ["B", "4e", 0.2345, 0.6717, 0.9858], ["B", "4e", 0.4215, 0.5106, 0.2499], ["O", "4e", 0.0776, 0.7095, 0.0331], ["O", "4e", 0.1281, 0.1531, 0.321], ["O", "4e", 0.2274, 0.7236, 0.8379], ["O", "4e", 0.2273, 0.5351, 0.2684], ["O", "4e", 0.3563, 0.0654, 0.0968], ["O", "4e", 0.395, 0.5746, 0.0864], ["O", "4e", 0.4502, 0.1392, 0.7415]], "relaxed_in": "r²SCAN", "starting_structure": "a measured one from the Crystallography Open Database"}, "ground_state": {"method": "r²SCAN", "program": "dft", "energy_above_hull_meV_per_atom": 1, "magnetic_order": "none"}, "notes_on_the_results": {"notes": ["Without the coupling, neither edge is a threefold level that lies clear of the other bands, so no split-off energy is given."]}, "run_times": {"this_property": ["r²SCAN+SOC single point with band energies (56 atoms, 20 k-points, with a search for the band edges over many further k-points): 35 s on 16 vCPUs (AMD EPYC)."]}}